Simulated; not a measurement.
{"formula": "NiS3O9", "space_group": "Cc", "property": "surface energy and band edges", "of": {"face": "(0 0 1)", "terminations": ["3 O, with S at 0.10 Å beneath it as cut", "Ni, with O at 0.32 Å beneath it as cut"]}, "method": {"name": "r²SCAN+U (U = 2.4 eV on Ni) on a slab", "program": "dft"}, "notes": ["The cut breaks 6.2 Ni–O (2.03 to 2.16 Å) and 2.1 S–O (1.66 Å) bonds per nm², for the two new faces together.", "The slab's two sides differ, so its energy and stress are their means, and any pair of numbers is in the order of the terminations.", "With a U, the d or f electrons at a face may have several states, and no other was sought.", "The slab is bare and stoichiometric. A learned potential (PET-OMat) chose its cut.", "The remaining notes are on the crystal's structure and ground state.", "In our tests on oxides of divalent Mn or Ni, the gap in r²SCAN with a U was mostly too narrow, by up to 1.8 eV.", "r²SCAN+U can choose the wrong magnetic order, or give one to a crystal that really has none."], "caution": "Some of these results are doubtful; see the notes after them.", "structure": {"cell": {"a": 13.49, "b": 7.14, "c": 9.301, "beta": 126.18}, "sites": [["Ni", "4a", 0, 0.2507, 0], ["S", "4a", 0.1162, 0.435, 0.81], ["S", "4a", 0.2242, -0.034, 0.8054], ["S", "4a", 0.3537, 0.4674, 0.6361], ["O", "4a", 0.0817, 0.2849, 0.6876], ["O", "4a", 0.061, 0.4341, 0.9056], ["O", "4a", 0.1088, 0.3771, 0.2413], ["O", "4a", 0.1651, 0.0857, 0.1205], ["O", "4a", 0.2625, 0.4004, 0.9569], ["O", "4a", 0.2843, 0.3096, 0.6241], ["O", "4a", 0.3558, 0.0635, 0.4207], ["O", "4a", 0.3892, 0.4, 0.277], ["O", "4a", 0.4547, 0.4273, 0.6246]], "relaxed_in": "r²SCAN+U (U = 2.4 eV on Ni)", "starting_structure": "a calculated one from the Alexandria database", "slab": {"atoms": 78, "thickness_A": 22.5, "surface_cell": {"a": 7.14, "b": 7.63, "gamma": 117.9}}}, "values": {"mean_surface_energy_J_per_m2": null, "ionisation_energy_eV": null, "electron_affinity_eV": null}, "ground_state": {"method": "r²SCAN+U", "program": "dft", "energy_above_hull_meV_per_atom": 43, "magnetic_order": "antiferromagnetic"}, "notes_on_the_results": {"notes": ["As cut, the slab has an electric field inside, from a polar cut or from charge that passes between its sides, and it wasn't relaxed. Another termination of this face needn't have one. Such a field tilts a slab's levels, and makes its energy depend on its thickness. So its figures are unreliable, and none is given as a value.", "The remaining notes are on the crystal's structure and ground state.", "The crystal's relaxation moved far from the starting structure."], "on_the_method": {"known_error": "None applies, since it gives no value."}}, "run_times": {"this_property": ["The learned potential PET-OMat, first guess at the structure, which DFT may not use (26 atoms): 16 s on 4 vCPUs (AMD EPYC).", "The learned potential PET-OMat, screening and relaxations of candidate slabs, 6 runs (at most 96 atoms): from 1.8 min (1 face) to 7.5 min (12 faces) on 16 vCPUs, summing to 21 min.", "r²SCAN+U single point, 34 runs (spin-polarised): from 21 s (26 atoms, 36 k-points) to 27 min (130 atoms, 35 k-points, cell with vacuum) on 16 vCPUs, summing to 3.6 h.", "r²SCAN+U single point (26 atoms, 665 k-points, spin-polarised): 13 s on one H100 GPU.", "r²SCAN+U single point (26 atoms, 42 k-points, spin-polarised): 40 s on 4 vCPUs (AMD EPYC).", "r²SCAN+U relaxation in a fixed cell, 4 runs (4 k-points, spin-polarised, cell with vacuum): from 2.3 min (78 atoms, 9 steps) to 20 min (130 atoms, 24 steps) on 16 vCPUs, summing to 29 min.", "r²SCAN+U single point with band energies, 3 runs (spin-polarised): from 22 s (26 atoms, 3×3×3 k-mesh, bands at 1 k-point) to 9.4 min (130 atoms, 6 k-points, bands at 14 k-points, cell with vacuum) on 16 vCPUs (Intel Xeon), summing to 18 min.", "HSE06 single point with band energies (26 atoms, 3×3×3 k-mesh, bands at 3 k-points, spin-polarised): 2.6 min on 16 vCPUs (Intel Xeon).", "HSE06 single point (78 atoms, 4 k-points, spin-polarised, cell with vacuum): 8.4 min on 16 vCPUs (Intel Xeon).", "Together these used 79 vCPU-hours and 13 s of an H100.", "These runs were for 12 cuts of its faces together."]}}